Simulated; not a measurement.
{"formula": "Fe4Ni2GeSi", "space_group": "P-4m2", "property": "Bader charges", "method": {"name": "r²SCAN, with Bader's analysis of the density", "program": "our DFT code", "known_error": "In our tests on over 100 crystals, our DFT code's and VASP's mean charges of an element differed by 0.01 e in the median, and by about 0.3 e at most, in perchlorates, where our DFT code's match a calculation with all the electrons."}, "notes": ["Sites are numbered by element in the order of the structure's list, and are given only where an element's atoms differ by 0.05 e or more.", "A Bader charge is not an oxidation state: in a salt it's usually smaller, and in an alloy it also counts how the atoms share the space.", "Our own script averages the atoms' charges, and gives any maximum of the density on a bond between two like atoms of a non-metal or metalloid to those atoms.", "Electrons between the atoms, as in an electride, count as an atom's unless the density has a maximum there.", "The remaining notes are on the crystal's structure and ground state.", "r²SCAN puts the magnetic metals Cr, Fe and Co too low in energy beside many of their compounds, so one that has been made can seem unstable, most of all where that element is among its competing phases.", "r²SCAN can give a metal moments that are too large, or that the real one lacks, and can choose the wrong order."], "values": {"mean_charges_e": {"Fe": 0.2, "Ni": -0.31, "Ge": -0.18, "Si": 0.01}, "charges_of_unlike_sites_e": {"Fe1": 0.38, "Fe2": 0.39, "Fe3": 0.0}, "mean_basin_volumes_Å3": {"Fe": 10.7, "Ni": 11.3, "Ge": 13.7, "Si": 12.4}}, "structure": {"cell": {"a": 4.008, "c": 5.694}, "sites": [["Fe", "1a", 0, 0, 0], ["Fe", "1c", 0.5, 0.5, 0.5], ["Fe", "2g", 0, 0.5, 0.2548], ["Ni", "2g", 0, 0.5, 0.7432], ["Ge", "1b", 0.5, 0.5, 0], ["Si", "1d", 0, 0, 0.5]], "relaxed_in": "r²SCAN", "starting_structure": "a calculated one from the Open Quantum Materials Database"}, "ground_state": {"method": "r²SCAN", "program": "our DFT code", "energy_above_hull_meV_per_atom": 29, "magnetic_order": "ferromagnetic"}, "run_times": {"this_property": ["Our DFT code, r²SCAN single point with Bader charges (8 atoms, 864 k-points, spin-polarised): 68 s on 4 vCPUs (AMD EPYC)."]}}